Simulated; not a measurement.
{"formula": "MgZnMn2O6", "space_group": "R3", "property": "lattice thermal conductivity", "of": {"temperature_K": 300}, "method": {"name": "the phonons' Boltzmann equation with three-phonon, four-phonon and isotope scattering but none by spins, and wave-like tunnelling between branches, on forces from r²SCAN+U", "program": "The DFT code, phono3py 4.13 and FourPhonon 1.3, with our own scripts for the force constants", "known_error": "In our test of r²SCAN near 300 K on 44 crystals that are bonded in three dimensions, it lay typically 13% above single crystals' measured values and 50% above polycrystals', and one in ten was off by a factor of 2. None of those was a metal or a magnet, or held hydrogen."}, "notes": ["Mg and Zn are ordered here on sites with like surroundings, over which a real sample may mix them at random. The conductivity is the ordered model's. Scattering by disorder is left out, so the disordered alloy's may be several times lower, above all where it mixes unlike masses.", "The conductivity is a mean over directions, for the perfect lattice as it is at 0 K, whether or not that survives to this temperature.", "The force constants were fitted to the forces in 142 randomly displaced supercells, with Born charges found by perturbation theory with PBEsol+U, on the crystal as relaxed in that, with a U of 3.9 eV on Mn.", "The forces are those of the ferromagnetic state that was calculated, at 0 K. Heat that the spins carry is left out, and so is their scattering of phonons. That scattering would lower the lattice's part, above all where the spins are disordered. In our test at 300 K, MnF₂, MnO and MnTe, and NiO and Fe₂O₃ with a U, came out at 0.7 to 1.4 times their measured conductivities, but Cr₂O₃ at 3.4 times.", "The strongest bonds set the cubic forces' share, which says little of a loosely held atom.", "The carriers' medians are weighted by the heat that each mode carries, and that of the free path needn't be the product of the other two. These medians follow whichever modes still carry the heat, so more scattering can raise them.", "Branches are counted from the lowest at each wavevector.", "The phonons' mesh has 1,089 wavevectors, and a listed mode's share of the heat is that of all its equivalent wavevectors together. The modes nearest Γ also stand for the longer waves that the mesh misses, so their shares, and those of the lowest frequencies, depend on the mesh.", "Tunnelling between branches is in the conductivity, and is left out of the shares of the heat and of the medians.", "An element's sites are numbered in the order in which the structure lists them.", "The heat capacity and the diffusivity too are the vibrations' alone.", "Wavevectors q are in the reciprocal axes of the conventional cell.", "The remaining notes are on the crystal's structure and ground state.", "In our tests on oxides, the gap in r²SCAN with a U missed measured ones by 0.5 eV on average, and was about as often too wide as too narrow.", "r²SCAN+U can choose the wrong magnetic order, or give one to a crystal that really has none."], "values": {"conductivity_W_per_m_K": 12, "conductivity_by_axis_W_per_m_K": {"a": 13, "b": 13, "c": 8.8}, "isotopically_pure_conductivity_W_per_m_K": 12, "conductivity_in_100_nm_grains_W_per_m_K": 6.0, "conductivity_by_axis_within_one_100_nm_grain_W_per_m_K": {"a": 6.8, "b": 6.8, "c": 4.4}, "frequency_below_which_heat_is_carried_in_100_nm_grains_cm-1": {"50%": 101, "90%": 280}, "percent_of_heat_by_the_lowest_three_branches_in_100_nm_grains": 76, "lattice_thermal_diffusivity_mm2_per_s": 3.8, "isochoric_heat_capacity_MJ_per_m3_K": 3.08, "heat_carriers": {"median_free_path_nm": 85, "median_speed_km_per_s": 4.2, "median_lifetime_ps": 18, "percent_of_heat_capacity_that_carries_half_the_heat": 0.42}, "frequency_below_which_heat_is_carried_cm-1": {"50%": 69, "90%": 213}, "percent_of_heat_by_frequency_cm-1": {"0 to 50": 24, "50 to 100": 46, "100 to 150": 17, "150 to 200": 2, "200 to 250": 4, "250 to 300": 2, "over 300": 5}, "percent_of_heat_by_branch": {"1": 17, "2": 45, "3": 26, "4": 1, "5": 1, "6": 3, "7 to 30": 8}, "modes_that_carry_the_most_heat": [{"branch": 3, "at": "q = (1/11, 0, 0)", "equivalent_wavevectors": 6, "frequency_cm-1": 58, "speed_km_per_s": 8.1, "lifetime_ps": 48, "percent_of_heat": 10.6}, {"branch": 2, "at": "q = (1/11, 0, 0)", "equivalent_wavevectors": 6, "frequency_cm-1": 32, "speed_km_per_s": 4.5, "lifetime_ps": 110, "percent_of_heat": 7.8}, {"branch": 2, "at": "q = (1/11, 0, 1/3)", "equivalent_wavevectors": 6, "frequency_cm-1": 48, "speed_km_per_s": 4.3, "lifetime_ps": 89, "percent_of_heat": 5.6}, {"branch": 2, "at": "q = (0, 1/11, 1/3)", "equivalent_wavevectors": 6, "frequency_cm-1": 48, "speed_km_per_s": 4.3, "lifetime_ps": 85, "percent_of_heat": 5.4}, {"branch": 2, "at": "q = (1/11, 1/11, 0)", "equivalent_wavevectors": 6, "frequency_cm-1": 56, "speed_km_per_s": 4.4, "lifetime_ps": 65, "percent_of_heat": 3.4}, {"branch": 3, "at": "q = (0, 0, 1/3)", "equivalent_wavevectors": 2, "frequency_cm-1": 58, "speed_km_per_s": 7.0, "lifetime_ps": 37, "percent_of_heat": 2.7}, {"branch": 3, "at": "q = (1/11, 0, 1/3)", "equivalent_wavevectors": 6, "frequency_cm-1": 79, "speed_km_per_s": 7.1, "lifetime_ps": 13, "percent_of_heat": 2.2}, {"branch": 1, "at": "q = (0, 1/11, 1/3)", "equivalent_wavevectors": 6, "frequency_cm-1": 46, "speed_km_per_s": 4.4, "lifetime_ps": 28, "percent_of_heat": 1.9}], "heat_capacity_weighted_anharmonic_linewidth_percent_of_frequency": 1.2, "cubic_forces_at_classical_thermal_displacements_percent_of_harmonic": 14, "four_phonon_percent_of_heat_carrying_phonons_scattering": 7, "tunnelling_percent_of_conductivity": 2}, "structure": {"cell": {"a": 4.949, "c": 13.756}, "sites": [["Mg", "3a", 0, 0, 0], ["Zn", "3a", 0, 0, 0.2746], ["Mn", "3a", 0, 0, 0.4817], ["Mn", "3a", 0, 0, 0.7991], ["O", "9b", 0.0165, 0.644, 0.0646], ["O", "9b", 0.0438, 0.3503, 0.5526]], "relaxed_in": "r²SCAN+U (U = 1.7 eV on Mn)", "starting_structure": "a guess, made by putting other elements into another crystal's structure, and relaxing or resizing it with learned potentials"}, "ground_state": {"method": "r²SCAN+U", "program": "dft", "energy_above_hull_meV_per_atom": 2, "magnetic_order": "ferromagnetic"}, "notes_on_the_results": {"notes": ["The conductivity would be 8% higher without four-phonon scattering, and 1% lower in the relaxation-time approximation.", "Our own correction for the longest sound waves, which phono3py's mesh samples poorly, gives 16% of the conductivity.", "The grains' walls are taken to scatter every phonon. The conductivity in grains includes 0.25 W/(m K) of tunnelling, which was calculated again with the walls' scattering added to the modes' widths. The values by axis within one grain include tunnelling.", "By the fitted force constants, the lowest optical mode at Γ is 152 cm⁻¹, moving the atoms mostly along c, with 74% of its kinetic energy on Zn and 14% on O; and the lowest mode of the waves that double the cell, at q = (0, 0, 3/2), is 99 cm⁻¹, moving the atoms mostly perpendicular to c, with 45% of its kinetic energy on Mn (23% on Mn1 and 21% on Mn2), 30% on O (16% on O2 and 14% on O1) and 24% on Zn. A mode can be low because its atoms are heavy, so these shares needn't show which atom is held most loosely.", "A separate calculation of its harmonic spectrum, by frozen waves, found no imaginary mode at its own wavevectors."]}, "run_times": {"this_property": ["Drawing of randomly displaced supercells: 2 s on 4 vCPUs (Intel Xeon).", "r²SCAN+U single point, 114 runs (spin-polarised): from 9 s (50 atoms, 6 k-points) to 20 s (50 atoms, 12 k-points) on 16 vCPUs (AMD EPYC), summing to 26 min.", "r²SCAN+U single point, 32 runs (spin-polarised): from 18 s (30 atoms, 12 k-points) to 30 s (40 atoms, 2×2×2 k-mesh) on 4 vCPUs (AMD EPYC), summing to 12 min.", "PBEsol+U single point, 2 runs (10 atoms, spin-polarised): 8 s (98 k-points) and 23 s (432 k-points) on 4 vCPUs (AMD EPYC).", "PBEsol+U relaxation (10 atoms, 98 k-points, spin-polarised, 5 steps): 13 s on 4 vCPUs (AMD EPYC).", "PBEsol+U single point with band energies (10 atoms, 432 k-points, bands at 142 k-points, spin-polarised): 14 s on 16 vCPUs (AMD EPYC).", "PBEsol+U single point with band energies, 2 runs (10 atoms, 432 k-points, spin-polarised): 25 s (bands at 19 k-points) and 31 s (bands at 57 k-points) on 4 vCPUs (AMD EPYC).", "PBEsol+U DFPT permittivity and Born charges with their ground state (10 atoms, 196 k-points, further k-points of its own for the field's response, spin-polarised): 19 s on 16 vCPUs (AMD EPYC).", "phono3py and FourPhonon, phonon Boltzmann transport with three-phonon scattering and randomly sampled four-phonon processes, after a fit of force constants to given forces (10 atoms, 1,089 three-phonon q-points): 3.9 min on 16 vCPUs (AMD EPYC).", "Together these used 8.9 vCPU-hours."]}}